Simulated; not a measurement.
{"formula": "CuGaBr4", "space_group": "P-42c", "property": "band gap", "method": {"name": "HSE06, without phonons or spin–orbit coupling, but for the values that name the coupling", "program": "dft", "known_error": "In our tests on 80 compounds of Cu or Ag, HSE06 missed the measured gap by 0.35 eV on average, and was usually too narrow."}, "structure": {"cell": {"a": 5.607, "c": 10.654}, "sites": [["Cu", "2e", 0, 0, 0], ["Ga", "2b", 0.5, 0, 0.25], ["Br", "8n", 0.2506, 0.2617, 0.6251]], "relaxed_in": "r²SCAN+rVV10", "starting_structure": "a calculated one from the Materials Project"}, "values": {"band_gap_eV": 3.31, "gap_type": "direct", "valence_top_at": "Γ", "conduction_bottom_at": "Γ", "least_direct_gap_eV": 3.31, "band_gap_with_spin_orbit_eV": 3.3}, "ground_state": {"method": "r²SCAN+rVV10", "program": "dft", "energy_above_hull_meV_per_atom": 0, "band_gap_eV": 2.0, "magnetic_order": "none"}, "notes_on_the_results": {"notes": ["The valence bands are as high at M, to within 0.01 eV.", "The gap with spin–orbit coupling is HSE06's, less the 0.01 eV that the coupling takes from the gap in r²SCAN on this structure."]}, "run_times": {"this_property": ["HSE06 single point (12 atoms, 32 k-points): 21 s on 16 vCPUs (Intel Xeon).", "r²SCAN single point, 2 runs (12 atoms): 14 s (36 k-points) and 26 s (128 k-points) on 4 vCPUs (Intel Xeon).", "r²SCAN single point with band energies, 2 runs (12 atoms, 36 k-points): 15 s (bands at 6 k-points) and 43 s (bands at 43 k-points) on 4 vCPUs (Intel Xeon).", "r²SCAN+SOC single point with band energies (12 atoms, 36 k-points, with a search for the band edges over many further k-points): 94 s on 16 vCPUs (Intel Xeon).", "Together these used 37 vCPU-minutes.", "Of these, the runs added for a study of the band edges with spin–orbit coupling (methods run: r²SCAN, r²SCAN+SOC) used 32 vCPU-minutes.", "A calculation may also rest on runs that weren't added for it."]}}